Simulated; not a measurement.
{"formula": "Zr2Pt2Zn3", "space_group": "C2/m", "property": "electric field gradients and quadrupole couplings", "method": {"name": "r²SCAN", "program": "dft", "known_error": "These runs use's own PAW data, which differ from the ground state's."}, "notes": ["The gradients are for atoms at rest. Vzz is the tensor's principal value of largest size. A coupling is the size of eQVzz/h, for the isotope's tabulated quadrupole moment Q (Stone, IAEA, INDC(NDS)-0833, 2021). A site's number counts its element's sites in the structure's order.", "Spin–orbit coupling is left out, which can move the gradients at and beside Pt. In our tests it moved some heavy elements' by next to nothing, and Bi's in Bi₂Se₃ by over half.", "We haven't compared a gradient at Pt with measurement, so the known error doesn't cover it."], "caution": "Some of these results are doubtful; see the notes after them.", "structure": {"cell": {"a": 9.339, "b": 4.279, "c": 6.308, "beta": 110.23}, "sites": [["Zr", "4i", 0.3507, 0, 0.2336], ["Pt", "4i", 0.3498, 0, 0.7988], ["Zn", "2a", 0, 0, 0], ["Zn", "4i", 0.1102, 0, 0.4348]], "relaxed_in": "r²SCAN", "starting_structure": "a calculated one from the Alexandria database"}, "values": {"sites": {"Zr": {"Vzz_1e21_V_per_m2": -3.49, "asymmetry": 0.03, "isotope": "91Zr", "quadrupole_coupling_size_MHz": 14.9, "highest_NQR_line_MHz": 4.46}, "Pt": {"Vzz_1e21_V_per_m2": 9.86, "asymmetry": 0.48, "Vzz_axis": "towards a neighbouring Zr"}, "Zn1": {"Vzz_1e21_V_per_m2": 10.6, "asymmetry": 0.3, "isotope": "67Zn", "quadrupole_coupling_size_MHz": 31.3, "highest_NQR_line_MHz": 9.24}, "Zn2": {"Vzz_1e21_V_per_m2": 1.43, "asymmetry": 0.82, "isotope": "67Zn", "quadrupole_coupling_size_MHz": 4.21, "highest_NQR_line_MHz": 1.15}}}, "ground_state": {"method": "r²SCAN", "program": "dft", "energy_above_hull_meV_per_atom": 16, "magnetic_order": "none"}, "notes_on_the_results": {"notes": ["By Löwdin's projections in the DFT code, Pt's d orbitals hold 9.04 electrons, and dxy + dx²−y² − (dxz + dyz)/2 − dz² is +0.01, with z along the axis of Vzz. These counts move charge from anions to cations, so they compare only between sites with like neighbours, and to about 0.03 electron. A positive imbalance makes Vzz more positive, but uneven p orbitals, which aren't counted, often outweigh it.", "The gradient at Pt is what is left of large parts that cancel.", "At Zr, Zn1 and Zn2, a coarser mesh of k-points may change the gradient by up to a quarter, or by 0.04 × 10²¹ V/m² where it is small.", "Where the asymmetry is near 1, Vzz's sign and axis say little."]}, "run_times": {"this_property": ["r²SCAN single point with electric field gradients (7 atoms, 3,388 k-points): 31 s on 16 vCPUs (Intel Xeon).", "r²SCAN single point with electric field gradients on a coarser k-mesh as a check (7 atoms, 1,764 k-points): 91 s on 4 vCPUs (Intel Xeon).", "r²SCAN single point (7 atoms, 864 k-points): 20 s on 16 vCPUs (AMD EPYC).", "Together these used 20 vCPU-minutes."]}}